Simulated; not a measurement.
{"formula": "Na3Li3HgBr8", "space_group": "R-3m", "property": "electric field gradients and quadrupole couplings", "method": {"name": "r²SCAN+rVV10", "program": "dft", "known_error": "These runs use's own PAW data, which differ from the ground state's."}, "notes": ["The gradients are for atoms at rest. Vzz is the tensor's principal value of largest size. A coupling is the size of eQVzz/h, for the isotope's tabulated quadrupole moment Q (Stone, IAEA, INDC(NDS)-0833, 2021). A site's number counts its element's sites in the structure's order.", "Spin–orbit coupling is left out, which can move the gradients at and beside Hg. In our tests it moved some heavy elements' by next to nothing, and Bi's in Bi₂Se₃ by over half.", "We haven't compared a gradient at Hg with measurement, so the known error doesn't cover it.", "The remaining notes are on the crystal's structure and ground state.", "The gap of a halide in r²SCAN+rVV10 is typically 25 to 35% too narrow, by our tests."], "caution": "Some of these results are doubtful; see the notes after them.", "values": {"sites": {"Na": {"Vzz_1e21_V_per_m2": -0.164, "asymmetry": 0.88, "isotope": "23Na", "quadrupole_coupling_size_MHz": 0.413, "highest_NQR_line_MHz": 0.231}, "Li": {"Vzz_1e21_V_per_m2": -0.008, "asymmetry": 0.03, "isotope": "7Li", "quadrupole_coupling_size_MHz": 0.0076, "highest_NQR_line_MHz": 0.0038}, "Hg": {"Vzz_1e21_V_per_m2": 2.17, "asymmetry": 0.0, "Vzz_axis": "along c", "isotope": "201Hg", "quadrupole_coupling_size_MHz": 20.3, "highest_NQR_line_MHz": 10.2}, "Br1": {"Vzz_1e21_V_per_m2": 0.74, "asymmetry": 0.0, "isotope": "79Br", "quadrupole_coupling_size_MHz": 5.51, "highest_NQR_line_MHz": 2.75}, "Br2": {"Vzz_1e21_V_per_m2": 11.1, "asymmetry": 0.06, "isotope": "79Br", "quadrupole_coupling_size_MHz": 82.8, "highest_NQR_line_MHz": 41.4}}}, "structure": {"cell": {"a": 7.968, "c": 19.994}, "sites": [["Na", "9d", 0.5, 0, 0.5], ["Li", "9e", 0.5, 0, 0], ["Hg", "3a", 0, 0, 0], ["Br", "6c", 0, 0, 0.2561], ["Br", "18h", 0.1629, 0.8371, 0.5885]], "relaxed_in": "r²SCAN+rVV10", "starting_structure": "a calculated one from the Alexandria database"}, "ground_state": {"method": "r²SCAN+rVV10", "program": "dft", "energy_above_hull_meV_per_atom": 14, "magnetic_order": "none"}, "notes_on_the_results": {"notes": ["Where the asymmetry is near 1, Vzz's sign and axis say little."]}, "run_times": {"this_property": ["r²SCAN+rVV10 single point with electric field gradients (15 atoms, 5×5×5 k-mesh): 15 s on 4 vCPUs (Intel Xeon)."]}}